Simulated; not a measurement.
{"formula": "VIr3", "space_group": "Pm-3m", "property": "electron–phonon coupling and superconductivity", "method": {"name": "Harmonic phonons and their coupling to the electrons by linear response in r²SCAN, without spin–orbit coupling, and then the isotropic Eliashberg equations, with an assumed μ* of 0.13, the conventional value (arXiv:cond-mat/9604124), which we take at the phonons' root mean square energy", "program": "dft", "known_error": "In our tests on 39 superconductors it gave 0.3 to 5.5 times the measured transition temperature, and typically 1.3 times, on 20 its λ was typically 1.5 times the value inferred from experiment, and a few metals that hardly superconduct, or don't, got transitions of up to 12 K."}, "notes": ["The mesh of phonons stands for a supercell 13 Å wide. The electrons' smearing of 0.4 eV, with which the phonons were calculated, can hide a weak charge-density wave. For the sums over the Fermi surface, the phonons and their coupling were interpolated onto a much denser mesh.", "Spin–orbit coupling is left out, which may matter with Ir.", "A transition temperature of zero means that none was found down to 0.1 K.", "The remaining notes are on the crystal's structure and ground state.", "A real form can lie above another if it is made at high pressure or temperature. DFT can also misrank two forms, as r²SCAN puts rutile above anatase, and hcp Co above bcc."], "caution": "Some of these results are doubtful; see the notes after them.", "structure": {"cell": {"a": 3.81}, "sites": [["V", "1a", 0, 0, 0], ["Ir", "3c", 0, 0.5, 0.5]], "relaxed_in": "r²SCAN", "starting_structure": "a measured one from the Crystallography Open Database"}, "values": {"electron_phonon_coupling_lambda": 0.29, "lambda_by_the_element_that_moves": {"V": 0.05, "Ir": 0.24}, "three_lowest_branches_share_of_lambda_percent": 22, "most_strongly_coupled_share_of_the_zone_that_gives_half_of_lambda_percent": 40, "superconducting_temperature_K": 0.0, "superconducting_temperature_at_other_mu_star_K": {"0.10": 0, "0.16": 0}, "superconducting_temperature_anisotropic_K": 0.0, "sommerfeld_coefficient_with_phonon_enhancement_mJ_per_K2_per_mol_of_formula_units": 5.1, "states_of_both_spins_at_fermi_level_per_eV_per_atom": 0.42, "plasma_energy_eV": 5.6, "root_mean_square_fermi_speed_1e6_m_per_s": 0.63, "coupling_weighted_logarithmic_mean_phonon_energy_meV": 19, "coupling_weighted_root_mean_square_phonon_energy_meV": 20, "lambda_times_mean_square_phonon_energy_meV2": 120, "phonon_energy_below_which_half_of_lambda_lies_meV": 20, "highest_phonon_energy_meV": 35}, "ground_state": {"method": "r²SCAN", "program": "dft", "energy_above_hull_meV_per_atom": 19, "magnetic_order": "none"}, "notes_on_the_results": {"notes": ["The density of states is averaged over much less than 0.1 eV, and a mean over that range differs from it.", "With an eighth of the points on the mesh for the Fermi surface, λ comes out within 1%. The full mesh's density of states is within 3% of the converged one. The phonons' own mesh wasn't refined.", "The remaining notes are on the crystal's structure and ground state.", "The crystal lies 19 meV per atom above another structure of this formula, one from the Materials Project in space group P6_3/mmc."]}, "run_times": {"this_property": ["r²SCAN single point (4 atoms, 256 k-points): 3 s on 4 vCPUs (Intel Xeon 6975P-C).", "r²SCAN relaxation, 2 runs (4 atoms): 5 s (686 k-points, 4 steps) and 9 s (4,000 k-points, 2 steps) on 4 vCPUs (Intel Xeon).", "r²SCAN DFPT electron–phonon coupling with its ground state, Boltzmann resistivity and Eliashberg equations (4 atoms, 864 k-points, 32-point q-mesh, 16,384-point fine k- and q-mesh): 9.1 min on 16 vCPUs (AMD EPYC).", "Together these used 2.4 vCPU-hours."]}}